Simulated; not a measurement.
{"formula": "Sr2Pd3AgSb4", "space_group": "P-4m2", "property": "Bader charges", "method": {"name": "r²SCAN, with Bader's analysis of the density", "program": "our DFT code", "known_error": "In our tests on over 100 crystals, our DFT code's and VASP's mean charges of an element differed by 0.01 e in the median, and by about 0.3 e at most, in perchlorates, where our DFT code's match a calculation with all the electrons."}, "notes": ["Sites are numbered by element in the order of the structure's list, and are given only where an element's atoms differ by 0.05 e or more.", "A Bader charge is not an oxidation state: in a salt it's usually smaller, and in an alloy it also counts how the atoms share the space.", "Our own script averages the atoms' charges, and gives any maximum of the density on a bond between two like atoms of a non-metal or metalloid to those atoms.", "Electrons between the atoms, as in an electride, count as an atom's unless the density has a maximum there.", "The values leave out spin–orbit coupling."], "values": {"mean_charges_e": {"Sr": 1.45, "Pd": -0.68, "Ag": -0.22, "Sb": -0.16}, "charges_of_unlike_sites_e": {"Pd1": -0.55, "Pd2": -0.74, "Sb1": 0.02, "Sb2": 0.02, "Sb3": -0.34}, "mean_basin_volumes_Å3": {"Sr": 19.9, "Pd": 23.0, "Ag": 21.5, "Sb": 27.4}}, "structure": {"cell": {"a": 4.679, "c": 10.965}, "sites": [["Sr", "2g", 0, 0.5, 0.245], ["Pd", "1a", 0, 0, 0], ["Pd", "2g", 0, 0.5, 0.6236], ["Ag", "1b", 0.5, 0.5, 0], ["Sb", "1c", 0.5, 0.5, 0.5], ["Sb", "1d", 0, 0, 0.5], ["Sb", "2g", 0, 0.5, 0.8645]], "relaxed_in": "r²SCAN", "starting_structure": "a calculated one from the Alexandria database"}, "ground_state": {"method": "r²SCAN", "program": "our DFT code", "energy_above_hull_meV_per_atom": 13, "magnetic_order": "none"}, "run_times": {"this_property": ["Our DFT code, r²SCAN single point with Bader charges (10 atoms, 384 k-points): 38 s on 4 vCPUs (AMD EPYC)."]}}